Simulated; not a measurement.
{"formula": "Y5Mg4Zn", "space_group": "P4/mmm", "property": "magnetic ground state among collinear orders", "method": {"name": "r²SCAN", "program": "dft", "known_error": "On metals with no moment on V to Ni or in an f shell in our tests, it told rightly whether a magnet has a net moment or is an antiferromagnet in 4 of 7, gave moments to 7 of 18 that have no magnetic order, and made weak magnets' moments several times too large. Its competing phases and elements may have used one too. Put on one zero, their energies agreed within 0.13 meV per atom in nine of ten, but about one magnetic run in fifty ended in another state."}, "notes": ["The moments are spins alone, and a site's is that within a sphere whose radius is about 0.4 of its atom's shortest bond.", "A label such as Y1 counts that element's sites, in the structure's order.", "The polarisation is averaged over about 0.1 eV."], "caution": "Some of these results are doubtful; see the notes after them.", "structure": {"cell": {"a": 3.724, "c": 19.22}, "sites": [["Y", "1a", 0, 0, 0], ["Y", "2g", 0, 0, 0.2061], ["Y", "2g", 0, 0, 0.4124], ["Mg", "2h", 0.5, 0.5, 0.1031], ["Mg", "2h", 0.5, 0.5, 0.3075], ["Zn", "1d", 0.5, 0.5, 0.5]], "relaxed_in": "r²SCAN", "starting_structure": "a calculated one from the Alexandria database"}, "values": {"magnetic_order": "ferromagnetic", "kind_of_order_is_decided_in_this_method": false, "net_moment_μB_per_formula_unit": 0.51, "magnetisation_T": 0.022, "site_moments_μB": {"Y1": 0.07, "Y2": 0.11, "Y3": -0.05}, "spin_polarisation_at_fermi_level_percent": 2, "list_of_orders": [{"order": "parallel spins", "energy_meV_per_magnetic_atom": 0}, {"order": "no moments", "energy_meV_per_magnetic_atom": 7.2}]}, "ground_state": {"method": "r²SCAN", "program": "dft", "energy_above_hull_meV_per_atom": 5}, "notes_on_the_results": {"notes": ["By their coarse meshes of k-points, the list's energies can be several meV off.", "The magnetic order is undecided, since a rougher run with opposed spins, which are slight within the atomic spheres, ended near or below parallel spins and wasn't followed up. The values are for the lowest of the other states. DFT often gives a metal weak moments that the real one lacks, so this one's may not be real.", "No state is clearly lower than this one, of those found from seven collinear starts. The list's distances and energies, per magnetic atom, are from rougher runs with fewer k-points, on the structure relaxed from parallel spins. With the full k-points, and relaxed only where that promised a gain, the best other state lies 7.6 meV per magnetic atom higher. One rougher run, whose opposed spins are slight within the atomic spheres, ended 0.4 meV per magnetic atom above parallel spins, and isn't counted among the other states. So parallel spins may lead by less or not at all. The atoms that count as magnetic here are 3/5 of the Y."]}}